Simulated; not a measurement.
{"fragment": "C2", "formula": "C2", "face": "TiN(100)", "about": "Part of a network of reactions for the thermal atomic layer deposition of TiN on itself. The slab was cut from the crystal at rev-vdW-DF2's lattice (a = 4.230 Å), and is 6.4 Å thick, with its lowest 50% of atoms held and N and Ti outermost. In rev-vdW-DF2 it had the lowest surface energy of 6 endings with the film's own formula, of 6 low-index faces that aren't polar, each in its smallest cell. In rev-vdW-DF2's tests of this slab with Cl, CO and an adatom, a finer k-mesh than the energies' moved an energy of adsorption by up to 0.03 eV (1.4%), a wider cell (where the site was the same) by 0.010 eV (0.5%), and more held layers by 0.12 eV (6.2%), where the percentages are of those energies' mean size. Its low work function can bring the program's warning of density in the vacuum, but 7.5 Å more vacuum moved the energies of NH₃, NH₂ and Br by under 0.001 eV (0.1% of their binding). Vibrations are taken on a rigid slab, so by the reduced mass the stretch of a bond to one of its N, other than H's, can be a quarter or more too low.", "method": "Plane-wave PAW DFT. rev-vdW-DF2 made the structures and vibrations, from starts that learned potentials proposed, and r²SCAN+rVV10, optB88-vdW and RPBE are single points on those structures. optB88-vdW is close kin to rev-vdW-DF2, so their agreement shows little, and RPBE has no dispersion, so it binds large fragments too weakly. A star marks what is adsorbed. Each fragment is alone in its cell on a clean face, where a film that grows is crowded and rough. Energies are electronic, with no zero-point energy unless they say so. The slab is Ti48N48, with its lowest 48 atoms held, in a cell of 1.07 nm² by 22.5 Å, with a dipole correction. Its k-mesh is 2×2 shifted for structures and 3×3 for energies, which are extrapolated from a Gaussian smearing of 0.2 eV. Each energy had a search for lower electronic states. rev-vdW-DF2's also tested for a magnet, and the other methods have spin only where it found one. Free molecules and solids were relaxed in rev-vdW-DF2 too, in cells and meshes of their own, and each method has one cutoff for them and the slab. Atoms count as bonded within 1.22 times the sum of their covalent radii plus 0.1 Å, and hollows of different stacking aren't told apart. Wavenumbers are with the slab held still, so by the reduced mass the stretch of a bond to one of its atoms is too low, by up to about half where that atom is much the lighter.", "search": "The learned potential PET-MAD relaxed 40 starts, which were made by docking it at random sites. It then tried 16 changes to the lowest. Another learned potential relaxed 48 more starts. DFT relaxed 4 of the proposed structures.", "known_errors": ["Against 9 binding energies of H, O and small molecules on Ru, Rh and Ir, derived from measurements, the mean absolute error was 0.33 eV (29% of the mean size) in rev-vdW-DF2, 0.49 (43%) in r²SCAN+rVV10, 0.33 (29%) in optB88-vdW and 0.29 (25%) in RPBE. In rev-vdW-DF2, all of them were too strong. RPBE's error is mostly that of NH₃ and two alkanes, which it binds too weakly or not at all. In rev-vdW-DF2, 7 differences between them of over 0.2 eV (0.61 on average) were 25% off, and 100% had the right sign. So rev-vdW-DF2 missed our pass mark (0.2 eV and 25%, with differences under 50% off and 85% right in sign). Trends between faces are barely tested. No measured case had a halogen, a precursor or a large ligand, or was on Mo or a compound.", "No measured case had B, Si, P, a bare cluster or a C–C scission, and the error in an energy of formation grows with each atom.", "A random 75 early fragments were searched again, about three times as hard and from another seed. In rev-vdW-DF2 that found a state over 0.1 eV lower (3% of a mean formation energy) in 6 of them, by at most 0.8 eV. The larger ones among them had had about 50 to 65 starts on PET-MAD, where later ones have 112."], "formation_energy_eV": {"reaction": "2 CH4(g) → C2* + 4 H2(g)", "rev-vdW-DF2": 5.39, "r²SCAN+rVV10": 5.55, "optB88-vdW": 5.16, "RPBE": 5.75, "range": "0.59 eV, 11% of their mean size (0.39 eV without RPBE)", "signs": "agree"}, "formation_energy_per_atom_eV": {"rev-vdW-DF2": 2.69, "r²SCAN+rVV10": 2.77, "optB88-vdW": 2.58, "RPBE": 2.87}, "in_rev-vdW-DF2": {"bonded": "C to 1 Ti; C to 2 Ti", "bonds_to_the_slab_Å": {"C1–Ti(s)": [2.03], "C2–Ti(s)": [2.21, 2.39]}, "own_bonds_Å": {"C1–C2": 1.27}, "bader_charge_e": -1.1, "bader_charges_e": {"C1": -0.52, "C2": -0.58}, "work_function_eV": {"clean": 3.17, "with_it": 4.3}, "d_band_centre_of_the_bonded_atoms_when_clean_eV": 0.79, "largest_move_of_a_slab_atom_Å": 0.42, "wavenumbers_cm-1": "175 225 275 382 503 1756", "poses_and_their_eV_above_it_on_the_structures_mesh": [["C to 1 Ti; C to 2 Ti", 0.0], ["C to 1 N and 2 Ti; C to 1 Ti", 0.43], ["C to 1 Ti; C to 1 N and 2 Ti", 0.43]], "structure_Å": "C1 0.00 0.00 2.23; C2 0.68 1.02 1.90; Ti(s) -0.29 -0.43 0.27; Ti(s) 1.34 2.01 0.04"}, "run_times": ["a search for a fragment's poses with the learned potential PET-MAD (98 atoms): 200 s on 16 vCPUs (Intel Xeon).", "relaxations with a learned potential, and not DFT (98 atoms): 5 s on one shared H100.", "rev-vdW-DF2 relaxation of a slab, 5 runs (96 to 98 atoms): 50 to 150 s each on 16 vCPUs (AMD EPYC, Intel Xeon).", "rev-vdW-DF2 single point on a slab, with a search for lower electronic states, 3 runs (96 to 98 atoms): 50 to 958 s each on 16 vCPUs (AMD EPYC, Intel Xeon).", "r²SCAN+rVV10 single point on a slab, with a search for lower electronic states, 2 runs (96 to 98 atoms): 131 to 267 s each on 16 vCPUs (AMD EPYC, Intel Xeon).", "optB88-vdW single point on a slab, with a search for lower electronic states, 2 runs (96 to 98 atoms): 105 to 210 s each on 16 vCPUs (Intel Xeon).", "RPBE single point on a slab, with a search for lower electronic states, 2 runs (96 to 98 atoms): 47 to 75 s each on 16 vCPUs (Intel Xeon).", "rev-vdW-DF2 force constants of an adsorbate by finite differences in the DFT code (98 atoms): 475 s on 16 vCPUs (Intel Xeon)."]}